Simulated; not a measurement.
{"formula": "Fr2TiF5", "space_group": "Pmmm", "property": "effective masses", "method": {"name": "r²SCAN+U without spin–orbit coupling or phonons, as the bare bands' conductivity masses, averaged over each edge's carriers at 300 K", "program": "The DFT code and BoltzTraP2 26.3.1"}, "notes": ["A carrier's mass is the harmonic mean over directions.", "The distance to the next band is the least at one k-point, among the states within 0.1 eV of the edge.", "The moments are held in their order, which a real crystal may have lost at 300 K. Another order, even of nearly the same energy, can halve or double a heavy mass.", "Values are capped at 50 mₑ. A heavier mass is only rough, and the interpolation's noise can make it far too light.", "These masses can depend strongly on the U, and with the same U two codes differed by a quarter in one of our tests. Real carriers in such a crystal may hop as small polarons, which are left out.", "The remaining notes are on the crystal's structure and ground state.", "Nearly all the compounds of Fr from which the hull is built are copies of like elements' compounds, so a missing competing phase is likelier than usual.", "In our tests on five chlorides and bromides, the gap in r²SCAN with a U was up to 1.5 eV too narrow. We have tested no fluoride, whose gap may be several eV too narrow.", "r²SCAN+U can choose the wrong magnetic order, or give one to a crystal that really has none.", "A U can give moments to a compound with one d electron that really has none, as it does the metal SrVO₃, and VO₂, whose ions really pair.", "With a U, an order of the d orbitals can distort a crystal far more than it really does."], "caution": "Some of these results are doubtful; see the notes after them.", "values": {"electron_mass_mₑ": 19, "electron_masses_by_direction_mₑ": {"along a": 6.4, "along b": "over 50", "along c": "over 50"}, "electron_density_of_states_mass_mₑ": 17, "effective_density_of_conduction_states_at_300_K_per_cm3": 1.8e+21, "distance_to_the_next_conduction_band_of_its_spin_eV": 0.16, "hole_mass_mₑ": "over 50", "hole_masses_by_direction_mₑ": {"along a": "over 50", "along c": "over 50", "along b": "over 50"}, "hole_density_of_states_mass_mₑ": 31, "effective_density_of_valence_states_at_300_K_per_cm3": 4.3e+21, "distance_to_the_next_valence_band_of_its_spin_eV": "over 3"}, "structure": {"cell": {"a": 4.125, "b": 6.693, "c": 6.857}, "sites": [["Fr", "1a", 0, 0, 0], ["Fr", "1g", 0, 0.5, 0.5], ["Ti", "1d", 0.5, 0, 0.5], ["F", "1c", 0, 0, 0.5], ["F", "4v", 0.5, 0.2019, 0.294]], "relaxed_in": "r²SCAN+U (U = 1.4 eV on Ti)", "starting_structure": "a guess, made by putting other elements into another crystal's structure, with its cell estimated from like compounds, by learned potentials and a fit to DFT's volumes"}, "ground_state": {"method": "r²SCAN+U", "program": "dft", "energy_above_hull_meV_per_atom": 0, "magnetic_order": "antiferromagnetic"}, "notes_on_the_results": {"notes": ["Electrons: 6.39 mₑ along a, 580 along b and 22000 along c, with a harmonic mean of 19.0. Their density-of-states mass, with all bands and valleys, is 17.2 mₑ. At the edge's own wavevector, the next band of its spin lies 0.19 eV higher. Among the states within 0.1 eV of the edge, that vertical distance falls to about 0.16 eV.", "Holes: 240 mₑ along a, 510 along c and 19000 along b, with a harmonic mean of 490. Their density-of-states mass, with all bands and valleys, is 30.8 mₑ. At the edge's own wavevector, the next band of its spin lies 4.40 eV lower. Among the states within 0.1 eV of the edge, that vertical distance falls to about 4.25 eV.", "The magnetic cell is twice as large as the crystal's primitive cell. That folds the bands, so the next band can be the same one, brought from another wavevector.", "The remaining notes are on the crystal's structure and ground state.", "The crystal's relaxation began in space group P4/mmm with 8 atoms in the primitive cell, and didn't keep that symmetry."], "on_the_method": {"known_error": "We have no test on magnets or on bands as narrow as its electrons' and holes', whose masses depend strongly on the functional and the U, and whose real carriers often hop as small polarons."}}, "run_times": {"this_property": ["r²SCAN+U single point with band energies, 5 runs (16 atoms, 96 k-points, spin-polarised): from 15 s (bands at 1 k-point) to 1.9 min (bands at 320 k-points) on 16 vCPUs, summing to 5.0 min.", "BoltzTraP2, band interpolation and Boltzmann transport (16 atoms, 8 bands, 74 irreducible k-points): 3 s on 4 vCPUs (Intel Xeon).", "Together these used 80 vCPU-minutes."]}}